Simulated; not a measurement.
{"formula": "SrGa2I8", "space_group": "C2/m", "property": "refractive index and optical absorption", "method": {"name": "r²SCAN+rVV10 by independent particles, moved to HSE06's gap, without excitons, local fields, phonons or spin–orbit coupling", "program": "dft", "known_error": "In our tests on 54 crystals with direct gaps over 1.2 eV, it missed the refractive index measured below the gap by 3% on average, while Abbe numbers were about a quarter too high, and absorption near the edge was often only half the measured."}, "notes": ["Local fields would lower the index and the absorption most for light polarised perpendicular to its chains. If p, d or f levels of I form a band edge, spin–orbit coupling mixes them, which can brighten a weak or forbidden transition, though not one that parity forbids, and can shrink the spread between polarisations.", "The onsets share the error of HSE06's gap. In our tests on 31 oxides and halides of Zn, Cd, Ga, In, Ge, Sn or Sb, HSE06's gap was nearly always narrower than the measured one, by 0.55 eV on average.", "Coordinates of k are in the reciprocal axes of the conventional cell.", "The remaining notes are on the crystal's structure and ground state.", "The gap of a halide in r²SCAN+rVV10 is typically 25 to 35% too narrow, by our tests.", "With spin–orbit coupling a gap in r²SCAN+rVV10 is usually too narrow, so it needn't be nearer the real one than the gap without."], "caution": "Some of these results are doubtful; see the notes after them.", "values": {"refractive_index_at_long_wavelengths": 1.96, "electronic_permittivity": 3.85, "refractive_index_at_589_nm": 2.04, "refractive_index_at_589_nm_by_polarisation": {"along b": 2.01, "at 4° from c": 2.04, "nearly perpendicular to the bc plane": 2.07}, "birefringence_at_long_wavelengths": 0.05, "birefringence_at_589_nm": 0.055, "abbe_number": 16, "onset_of_direct_absorption_at_1_per_μm_eV": 3.4, "onset_above_band_gap_eV": 0.14, "onset_of_direct_absorption_at_10_per_μm_eV": 3.77, "direct_absorption_at_589_nm_per_μm": 0, "efficiency_of_an_ideal_solar_cell_0.5_μm_thick_by_direct_absorption_percent": 1.7}, "structure": {"cell": {"a": 14.145, "b": 9.917, "c": 7.195, "beta": 99.68}, "sites": [["Sr", "2a", 0, 0, 0], ["Ga", "4i", 0.2009, 0, 0.6623], ["I", "4i", 0.198, 0, 0.3026], ["I", "4i", 0.3761, 0, 0.8089], ["I", "8j", 0.1093, 0.2086, 0.7539]], "relaxed_in": "r²SCAN+rVV10", "starting_structure": "a calculated one from the Open Quantum Materials Database"}, "ground_state": {"method": "r²SCAN+rVV10", "program": "dft", "energy_above_hull_meV_per_atom": 24, "magnetic_order": "none"}, "notes_on_the_results": {"notes": ["Every transition is moved up by 0.65 eV, which makes the least direct gap 3.31 eV, as in HSE06. The band gap in HSE06 is 3.26 eV, and without phonons nothing is absorbed between the two.", "The transition across r²SCAN+rVV10's least direct gap, at the zone-boundary point k = (0, 0, 0.5), is forbidden or nearly so: its Kane energy 2|p|²/m is under 0.01 eV. The first transition at that point whose mean Kane energy is 1 eV or more lies 0.96 eV higher.", "Some polarisation reaches 1 per μm at 3.38 eV, and at 3.53 eV all of them do, a spread of 0.15 eV. The first polarisation lies at 25° from c and the last at 15° from a, 90° apart.", "Up to 10 eV, the mean ε₂, smoothed by 0.1 eV, has peaks of 2.0 at 4.2 eV, 6.0 at 6.3 eV and 6.0 at 8.3 eV.", "Spin–orbit coupling, which is left out, narrows the least direct gap by 0.32 eV, and may move the onsets by as much. A solar cell's efficiency could be far from this one.", "The remaining notes are on the crystal's structure and ground state.", "The crystal lies 24 meV per atom above another structure of this formula, one built by analogy with a form of SrAl₂Cl₈, in space group P2/c."]}, "run_times": {"this_property": ["HSE06 single point with band energies (11 atoms, 30 k-points, bands at 5 k-points): 36 s on 32 vCPUs (Intel Xeon).", "r²SCAN+rVV10 single point with independent-particle optics (11 atoms, 32 k-points, 8-point k-mesh for the optics, 173 bands, k·p interpolation between the k-points): 2.9 min on 4 vCPUs (Intel Xeon).", "r²SCAN+rVV10 single point with independent-particle optics (11 atoms, 32 k-points, 1 k-point for the optics, 36 empty bands): 66 s on 4 vCPUs (Intel Xeon).", "Together these used 35 vCPU-minutes."]}}